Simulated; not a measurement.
{"formula": "Sc3AgZn8", "space_group": "P3m1", "property": "electric field gradients and quadrupole couplings", "method": {"name": "r²SCAN", "program": "dft", "known_error": "In our tests on 74 crystals, 83 quadrupole couplings of various elements lay typically 10% from the measured ones, and within 25% four times in five, though small ones can be far off."}, "notes": ["The gradients are for atoms at rest. Vzz is the tensor's principal value of largest size. A coupling is the size of eQVzz/h, for the isotope's tabulated quadrupole moment Q (Stone, IAEA, INDC(NDS)-0833, 2021). A site's number counts its element's sites in the structure's order."], "caution": "Some of these results are doubtful; see the notes after them.", "values": {"sites": {"Sc1": {"Vzz_1e21_V_per_m2": -0.85, "asymmetry": 0.0, "Vzz_axis": "along c (towards a neighbouring Sc)", "isotope": "45Sc", "quadrupole_coupling_size_MHz": 4.51, "highest_NQR_line_MHz": 0.967}, "Sc2": {"Vzz_1e21_V_per_m2": -0.15, "asymmetry": 0.0, "Vzz_axis": "along c (towards a neighbouring Sc)", "isotope": "45Sc", "quadrupole_coupling_size_MHz": 0.803, "highest_NQR_line_MHz": 0.172}, "Sc3": {"Vzz_1e21_V_per_m2": 0.98, "asymmetry": 0.0, "Vzz_axis": "along c (towards a neighbouring Ag)", "isotope": "45Sc", "quadrupole_coupling_size_MHz": 5.22, "highest_NQR_line_MHz": 1.12}, "Ag": {"Vzz_1e21_V_per_m2": null}, "Zn1": {"Vzz_1e21_V_per_m2": 2.62, "asymmetry": 0.0, "isotope": "67Zn", "quadrupole_coupling_size_MHz": 7.72, "highest_NQR_line_MHz": 2.32}, "Zn2": {"Vzz_1e21_V_per_m2": -3.17, "asymmetry": 0.0, "isotope": "67Zn", "quadrupole_coupling_size_MHz": 9.34, "highest_NQR_line_MHz": 2.8}, "Zn3": {"Vzz_1e21_V_per_m2": 2.82, "asymmetry": 0.91, "isotope": "67Zn", "quadrupole_coupling_size_MHz": 8.32, "highest_NQR_line_MHz": 2.23}, "Zn4": {"Vzz_1e21_V_per_m2": 2.29, "asymmetry": 0.56, "isotope": "67Zn", "quadrupole_coupling_size_MHz": 6.76, "highest_NQR_line_MHz": 1.93}}}, "structure": {"cell": {"a": 5.147, "c": 8.415}, "sites": [["Sc", "1a", 0, 0, 0], ["Sc", "1a", 0, 0, 0.3773], ["Sc", "1b", "1/3", "2/3", 0.5081], ["Ag", "1b", "1/3", "2/3", 0.8749], ["Zn", "1c", "2/3", "1/3", 0.4478], ["Zn", "1c", "2/3", "1/3", 0.9422], ["Zn", "3d", 0.4965, 0.5035, 0.1923], ["Zn", "3d", 0.837, 0.163, 0.6913]], "relaxed_in": "r²SCAN", "starting_structure": "a calculated one from the Alexandria database"}, "ground_state": {"method": "r²SCAN", "program": "dft", "energy_above_hull_meV_per_atom": 18, "magnetic_order": "none"}, "notes_on_the_results": {"notes": ["In 10²¹ V/m², Vzz comes out as −0.21 (asymmetry 0.00) at Ag. That isn't given as a value, since it changes much with the k-points.", "At Sc2, a coarser mesh of k-points changes the gradient by 7%.", "At Zn1, Zn2, Zn3 and Zn4, a coarser mesh of k-points may change the gradient by up to a quarter, or by 0.04 × 10²¹ V/m² where it is small.", "Where the asymmetry is near 1, Vzz's sign and axis say little."]}, "run_times": {"this_property": ["r²SCAN single point with electric field gradients (12 atoms, 1,176 k-points): 22 s on 16 vCPUs (AMD EPYC).", "r²SCAN single point with electric field gradients (12 atoms, 576 k-points): 48 s on 4 vCPUs (AMD EPYC).", "Together these used 9.1 vCPU-minutes."]}}